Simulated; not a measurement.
{"formula": "C5H11NO2", "space_group": "Pnma", "property": "band gap", "method": {"name": "HSE06, without phonons or spin–orbit coupling, but for the values that name the coupling", "program": "dft", "known_error": "In our tests on crystals of molecules or rare-gas atoms, HSE06's gap was 2 to 4.6 eV narrower than our G₀W₀'s and 3.8 narrower than one measured band gap, though 0.3 above one edge of absorption."}, "notes": ["HSE06's band edges were sought on its k-mesh, at points where the ground state's bands lie at or near their edges, and where its own levels pointed to a narrower gap. So a place that symmetry doesn't fix is usually taken from those bands, and is only rough.", "Coordinates of k are in the reciprocal axes of the conventional cell."], "caution": "The crystal's structure or ground state is in some doubt; see the notes after the results.", "values": {"band_gap_eV": 6.68, "gap_type": "direct", "valence_top_at": "near k = (0, 0.2, 0)", "conduction_bottom_at": "near k = (0, 0.2, 0)", "least_direct_gap_eV": 6.68, "band_gap_with_spin_orbit_eV": 6.68}, "structure": {"cell": {"a": 14.448, "b": 6.645, "c": 5.904}, "sites": [["C", "4c", 0.0795, 0.25, 0.0447], ["C", "4c", 0.2289, 0.25, 0.8602], ["C", "4c", 0.2934, 0.25, 0.654], ["C", "8d", 0.0961, 0.0661, 0.6921], ["H", "4c", 0.005, 0.25, 0.0146], ["H", "8d", 0.0208, 0.0707, 0.6836], ["H", "8d", 0.101, 0.1149, 0.1349], ["H", "8d", 0.1207, 0.5654, 0.7847], ["H", "8d", 0.1268, 0.071, 0.5245], ["H", "8d", 0.2435, 0.1168, 0.9616], ["O", "4c", 0.2608, 0.25, 0.4576], ["O", "4c", 0.3775, 0.25, 0.7094], ["N", "4c", 0.126, 0.25, 0.8184]], "relaxed_in": "r²SCAN+rVV10", "starting_structure": "a measured one from the Crystallography Open Database"}, "ground_state": {"method": "r²SCAN+rVV10", "program": "dft", "energy_above_hull_meV_per_atom": 143, "band_gap_eV": 5.37, "magnetic_order": "none"}, "notes_on_the_results": {"notes": ["The valence bands are as high at a point near k = (0, 0.33, 0), to within 0.01 eV.", "Spin–orbit coupling doesn't change the gap in r²SCAN on this structure, and so is taken not to change HSE06's.", "The remaining notes are on the crystal's structure and ground state.", "Its volume ends 7% smaller than in the measured structure from which it began. The calculation leaves out thermal and zero-point expansion.", "Another structure of this formula, a measured one (COD 2005161) in space group P-1, made of separate C₅H₁₁O₂N molecules whose atoms are bonded differently, lies 78 meV per atom below the crystal."]}, "run_times": {"this_property": ["HSE06 single point with band energies (76 atoms, 12 k-points, bands at 7 k-points): 52 s on 16 vCPUs (Intel Xeon).", "r²SCAN single point, 2 runs (76 atoms): 13 s (18 k-points) and 23 s (80 k-points) on 16 vCPUs (Intel Xeon).", "r²SCAN single point with band energies, 2 runs (76 atoms, 18 k-points): 9 s (bands at 49 k-points) and 15 s (bands at 15 k-points) on 16 vCPUs.", "r²SCAN+SOC single point with band energies (76 atoms, 18 k-points, with a search for the band edges over many further k-points): 16 s on 16 vCPUs (AMD EPYC).", "Together these used 34 vCPU-minutes.", "Of these, the runs added for a study of the band edges with spin–orbit coupling (methods run: r²SCAN, r²SCAN+SOC) used 20 vCPU-minutes.", "A calculation may also rest on runs that weren't added for it."]}}